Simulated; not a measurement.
{"material": "amorphous Sn₁₀Te₉₀", "family": "selector and phase-change alloys", "design": {"base": "Te", "second": "Sn", "second_percent": 10, "third": null, "third_percent": 0, "fourth": null, "fourth_percent": 0}, "nominal_atomic_percent": {"Sn": 10.0, "Te": 90.0}, "method": "One cell of this glass, which learned potentials quenched from the melt and DFT then relaxed. One cell's values scatter about the glass's. The melts were cooled under a load, which was chosen to bring six trial glasses near their measured densities. So fast a quench leaves more disorder than a real glass has, and the composition may really crystallise or unmix. VASP then calculated the cells in r²SCAN+rVV10 at one k-point, without spin. A cell counts as relaxed if no force is over 0.15 eV/Å. A learned potential proposes how the ions follow a strain or a field, and directions in which it slides are pinned. That can leave one cell's modulus a fifth too high. The moduli are Voigt's averages, an upper bound. Neighbours are counted within 0.4 Å of the sum of their covalent radii but not across four-membered rings, and their means are over the atoms. The mean bond length averages each kind of bond's median. The formation energy is from the elements' crystals and molecules, whose runs had their own cutoff and k-meshes, with no correction. The electrons' responses are plain r²SCAN's. The spectrum is of independent electrons on a finer mesh, with the empty bands raised by HSE06's shift. Tauc's line is fitted where α is 100,000 to 400,000 per cm. The index is at 1550 nm, from that spectrum alone. The index leaves out the defects' absorption, below the Tauc gap or under 0.25 eV in r²SCAN. A nearly gapless cell's index can be a fifth from the others'.", "check_against_measurements": {"summary": "Against measurements on chalcogenide films and glasses, this method's mean error, and its root-mean-square error in a change, were: density 3% low and 4% (32 cases, and 1 with no value); Young's modulus 14% low and 20% (32 cases); index 7% high and 11% (18 cases); dielectric constant κ 4% high and 24% (8 cases, and 2 with no value); Tauc gap 22% low and 29% (27 cases). Over amorphous materials of all sorts, they were 1% high and 2% for 50 bond lengths, and 1% high and 13% for 53 coordination numbers. Between like materials the Tauc gap did no better than predicting no change. There were too few cases to judge dielectric constant κ. No formation energy or thermal conductivity was compared.", "properties": {"density": {"bar": "met", "least_change_taken_as_resolved": "10%"}, "Young's modulus": {"bar": "missed, with an error in a change of 20%, against a bar of 13% and 44% for predicting no change", "least_change_taken_as_resolved": "22%"}, "refractive index": {"bar": "missed, with an error in a change of 11%, against a bar of 3.5% and 22% for predicting no change", "least_change_taken_as_resolved": "13%"}, "mean bond length": {"bar": "missed, with an error in a change of 2.7% among films, against a bar of 2% and 22% for predicting no change", "least_change_taken_as_resolved": "4%"}, "mean coordination number": {"bar": "missed, with an error in a change of 13% (15% among films), against a bar of 10% and 69% for predicting no change", "least_change_taken_as_resolved": "17%"}}, "failed": {"Tauc gap, between like materials": "an error in a change of 29%, against a bar of 9% and 24% for predicting no change"}}, "atoms_in_the_cell": {"Sn": 10, "Te": 90}, "density_g_per_cm3": 5.818, "youngs_modulus_gpa": 20.654, "mean_coordination": 2.56, "mean_bond_length_angstrom": 2.889, "formation_energy_ev_per_atom": 0.064, "refractive_index": 5.113, "tauc_gap_ev": 0.482, "bulk_modulus_gpa": 16.529, "shear_modulus_gpa": 7.995, "hse06_gap_between_levels_at_gamma_ev": 0.52, "failures": ["It gave no response to a field. Its gap in r²SCAN is under 0.25 eV, which is too narrow for a finite field."], "structure_from_the_learned_potential": {"cubic_cell_side_angstrom": 15.142, "positions_angstrom": {"Sn": [[8.069, 13.336, 4.364], [7.672, 3.927, 12.243], [9.764, 13.589, 0.546], [6.173, 1.258, 1.977], [12.143, 14.441, 4.395], [2.705, 4.095, 12.73], [6.221, 6.627, 7.668], [10.12, 12.517, 8.689], [10.964, 9.91, 3.874], [0.813, 9.497, 4.847]], "Te": [[13.139, 3.621, 2.405], [2.495, 5.682, 10.235], [8.679, 9.892, 9.197], [7.055, 6.105, 4.797], [12.852, 0.691, 1.51], [5.424, 2.947, 4.323], [6.236, 11.618, 6.154], [4.305, 8.543, 2.433], [8.334, 15.035, 10.957], [5.612, 12.241, 1.191], [4.976, 0.684, 5.899], [4.814, 5.14, 1.79], [9.561, 0.237, 2.846], [12.692, 8.092, 1.492], [5.039, 2.31, 12.229], [10.191, 6.964, 0.905], [0.302, 9.656, 11.619], [6.045, 10.783, 10.079], [8.359, 3.18, 4.99], [10.437, 12.244, 5.745], [8.526, 11.446, 2.175], [2.558, 8.044, 12.038], [7.949, 9.422, 6.502], [14.228, 6.93, 9.78], [5.137, 0.572, 10.05], [11.526, 2.869, 10.3], [6.18, 6.522, 11.148], [1.649, 13.861, 5.193], [13.231, 6.266, 3.955], [1.508, 6.853, 14.432], [5.114, 14.048, 3.589], [1.34, 1.27, 3.796], [7.132, 5.251, 0.148], [6.946, 8.547, 3.372], [6.982, 14.412, 14.845], [1.079, 7.326, 2.819], [7.921, 0.553, 6.52], [0.66, 2.023, 11.774], [8.848, 1.568, 13.939], [13.96, 5.494, 7.38], [3.443, 9.33, 8.654], [3.841, 6.863, 5.685], [13.052, 9.186, 5.946], [3.384, 12.63, 11.465], [6.74, 12.047, 12.531], [10.088, 10.016, 14.062], [2.905, 13.112, 0.728], [10.452, 6.182, 4.51], [7.147, 13.414, 8.225], [10.204, 12.052, 12.057], [3.844, 2.395, 0.596], [8.974, 5.607, 8.58], [11.085, 3.125, 6.168], [2.743, 11.778, 7.566], [12.314, 12.033, 2.32], [2.557, 0.933, 9.047], [4.89, 6.389, 13.597], [13.905, 3.153, 13.482], [8.677, 2.398, 9.8], [2.976, 3.631, 8.085], [14.657, 3.397, 9.29], [3.436, 0.049, 14.111], [1.633, 7.641, 7.229], [12.905, 11.964, 11.319], [14.493, 13.735, 13.592], [10.957, 5.124, 14.115], [8.608, 3.01, 1.234], [6.268, 9.666, 13.964], [1.802, 11.286, 13.502], [10.853, 0.486, 7.015], [0.286, 0.146, 0.653], [12.297, 0.314, 13.376], [14.11, 6.058, 13.726], [14.476, 0.955, 7.697], [5.736, 3.761, 8.105], [0.519, 9.674, 0.739], [1.301, 12.998, 9.648], [15.046, 11.685, 2.623], [10.789, 7.324, 7.106], [12.852, 9.667, 14.195], [14.343, 13.264, 6.294], [12.856, 10.693, 8.566], [11.853, 8.352, 10.014], [12.29, 0.244, 10.548], [3.318, 10.752, 3.83], [2.269, 5.039, 4.05], [14.008, 2.216, 5.168], [8.188, 8.085, 12.543], [10.178, 5.927, 11.407], [0.748, 3.55, 1.801]]}}, "structure_relaxed_by_dft": {"cubic_cell_side_angstrom": 15.349, "positions_angstrom": {"Sn": [[8.485, 13.564, 4.586], [7.851, 3.893, 12.672], [9.716, 13.72, 0.571], [5.863, 1.302, 1.831], [12.618, 14.613, 3.877], [2.929, 4.446, 12.731], [6.105, 6.795, 7.798], [10.075, 12.505, 8.966], [11.268, 10.033, 3.895], [0.815, 9.753, 4.566]], "Te": [[13.277, 3.96, 3.105], [2.793, 6.008, 10.191], [8.693, 9.79, 9.243], [7.101, 6.261, 4.921], [13.174, 0.748, 1.376], [5.377, 3.003, 4.192], [6.47, 12.032, 6.27], [4.502, 9.061, 2.336], [7.974, 15.313, 11.102], [5.543, 12.556, 0.863], [5.08, 0.516, 5.752], [4.524, 5.095, 2.132], [9.944, 0.164, 2.878], [12.76, 8.03, 1.899], [5.019, 2.371, 12.228], [10.22, 7.007, 1.237], [0.492, 9.897, 11.7], [6.096, 10.274, 10.351], [8.698, 2.99, 5.107], [10.783, 12.438, 6.122], [8.757, 11.63, 2.43], [2.767, 8.359, 12.161], [7.815, 9.583, 6.586], [14.865, 6.767, 10.184], [5.007, 0.641, 10.011], [11.534, 2.718, 10.224], [6.615, 6.349, 11.431], [2.191, 14.484, 5.259], [13.179, 6.514, 4.581], [1.682, 7.024, 14.447], [5.643, 14.211, 3.537], [1.316, 1.309, 3.721], [6.989, 5.106, 0.19], [7.013, 8.725, 3.483], [6.96, 14.653, 14.998], [0.925, 7.537, 2.708], [8.151, 0.604, 6.669], [0.648, 2.573, 11.566], [9.065, 1.677, 14.243], [14.717, 5.158, 7.935], [3.58, 9.934, 8.544], [3.784, 7.112, 5.786], [13.466, 9.458, 5.754], [3.356, 13.04, 11.629], [6.761, 12.023, 12.44], [10.305, 9.992, 14.433], [2.861, 13.623, 0.661], [10.186, 6.502, 4.87], [7.329, 13.624, 8.599], [10.391, 11.936, 12.39], [3.649, 2.447, 0.381], [8.778, 5.589, 8.893], [11.296, 2.958, 6.321], [2.951, 12.494, 7.755], [12.437, 12.11, 2.156], [2.409, 1.375, 9.055], [5.021, 6.475, 13.705], [14.323, 3.525, 13.601], [8.589, 2.49, 10.144], [3.01, 4.004, 7.97], [14.358, 2.709, 9.243], [3.518, 0.209, 14.0], [1.617, 8.306, 7.061], [13.076, 11.874, 11.589], [14.717, 14.088, 13.412], [11.373, 5.033, 14.945], [8.424, 2.821, 1.332], [6.587, 9.889, 14.203], [1.797, 11.686, 13.568], [11.038, 0.163, 6.902], [0.315, 0.198, 0.291], [12.347, 0.255, 13.498], [14.38, 6.341, 14.0], [14.333, 15.148, 7.307], [5.754, 3.888, 7.95], [0.536, 9.832, 0.607], [1.329, 13.567, 9.8], [15.208, 11.94, 2.455], [10.762, 7.026, 7.598], [13.212, 9.631, 14.742], [14.965, 13.117, 5.561], [12.861, 10.438, 9.148], [12.321, 8.027, 10.426], [12.029, 0.069, 10.701], [3.333, 11.1, 3.786], [2.119, 5.203, 4.014], [14.165, 1.963, 5.232], [8.505, 8.157, 13.02], [10.395, 5.502, 12.448], [0.472, 3.93, 1.928]]}}, "run_times": ["melt and quench on a learned NEP in LAMMPS, and an anneal on PET-MAD-S 1.6, 6 runs (100 atoms): 909 to 1,112 s each on 4 vCPUs (AMD EPYC).", "r²SCAN+rVV10 relaxation in VASP, 5 runs (100 atoms): 876 to 2,179 s each on 16 vCPUs (AMD EPYC, Intel Xeon).", "a step, with no result, 4 runs: 64 to 140 s each on 16 vCPUs (AMD EPYC, Intel Xeon).", "r²SCAN+rVV10 elastic constants in VASP, 5 runs (100 atoms): 1,296 to 2,847 s each on 16 vCPUs (AMD EPYC, Intel Xeon).", "HSE06 levels in VASP, 4 runs (100 atoms): 210 to 354 s each on 16 vCPUs (AMD EPYC, Intel Xeon).", "r²SCAN optical spectrum in VASP, 4 runs (100 atoms): 451 to 905 s each on 16 vCPUs (AMD EPYC, Intel Xeon)."]}